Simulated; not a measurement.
{"formula": "MgZrPt2Sb2", "space_group": "I-42d", "property": "band gap", "method": {"name": "HSE06, without phonons or spin–orbit coupling, but for the values that name the coupling", "program": "dft", "known_error": "In our tests on nine compounds of Pd, Pt or Ir without moments, none an oxide, fluoride or chloride, HSE06 missed the measured gap by 0.3 eV on average, either way."}, "notes": ["The change that spin–orbit coupling makes to the gap is from HSE06 made self-consistent with it.", "The remaining notes are on the crystal's structure and ground state.", "The ground state's two gaps alone don't show whether spin–orbit coupling has inverted the bands."], "caution": "Some of these results are doubtful; see the notes after them.", "structure": {"cell": {"a": 6.346, "c": 12.727}, "sites": [["Mg", "4a", 0, 0, 0], ["Zr", "4b", 0, 0, 0.5], ["Pt", "8d", 0.2608, 0.25, 0.125], ["Sb", "8c", 0, 0, 0.245]], "relaxed_in": "r²SCAN", "starting_structure": "a calculated one from the Open Quantum Materials Database"}, "values": {"band_gap_eV": 0.57, "gap_type": "direct", "valence_top_at": "Γ", "conduction_bottom_at": "Γ", "least_direct_gap_eV": 0.57, "band_gap_with_spin_orbit_eV": 0.44, "least_direct_gap_with_spin_orbit_eV": 0.44}, "ground_state": {"method": "r²SCAN", "program": "dft", "energy_above_hull_meV_per_atom": 0, "band_gap_eV": 0.35, "band_gap_with_spin_orbit_eV": 0.22, "magnetic_order": "none"}, "notes_on_the_results": {"notes": ["In so narrow a gap the coupling may have inverted the bands, which this calculation doesn't check."]}, "run_times": {"this_property": ["HSE06 single point with band energies (12 atoms, 75 k-points, bands at 1 k-point): 50 s on 16 vCPUs (AMD EPYC).", "HSE06 single point (12 atoms, 32 k-points): 22 s on 16 vCPUs (AMD EPYC).", "HSE06+SOC single point (12 atoms, 75 k-points): 2.1 min on 32 vCPUs (AMD EPYC).", "HSE06+SOC single point with band energies (12 atoms, 75 k-points, bands at 3 k-points): 5.8 min on 32 vCPUs (AMD EPYC).", "Together these used 4.5 vCPU-hours."]}}